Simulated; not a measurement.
{"title": "Selective deposition: binding and first reactions of BuPO₃H₂ [butylphosphonic acid] on bare Ru(0001)", "notation": "A star marks what is bound to the surface.", "series": [{"series": "Selective deposition: BuPO₃H₂ [butylphosphonic acid] on each surface", "what_changes": "the surface"}, {"series": "Selective deposition: each inhibitor on bare Ru(0001)", "what_changes": "the inhibitor"}], "method": {"slab": "The slab was cut from the bulk crystal, with 4 atomic layers. The lowest 2 are held at the bulk's places. For this record DFT relaxed all but the 32 held atoms of the slab's 64 (Ru₆₄), in a periodic cell of 10.79 by 10.79 Å at 120° (1.01 nm²) that is 30 Å high.", "dft": "Plane-wave PAW DFT, with a cutoff of 540 eV (around which the plane waves fade out), a 3×3 mesh of k-points shifted from Γ by 0.5 and 0.5 of a step, Gaussian smearing of 0.2 eV and a dipole correction. Each gas is one molecule in a box, at the same cutoff. Structures were converged on r²SCAN+rVV10's own forces, to 0.03 eV/Å unless a doubt says otherwise, by our optimiser, in which a learned potential only chooses the next point. Each energy is then a single point with a search for lower electronic states, magnetic ones included. The values in optB88-vdW, rev-vdW-DF2 and RPBE are such single points on r²SCAN+rVV10's structures, and not those methods' own minima or saddles. RPBE has no dispersion term, so can put a state that dispersion binds, as it does a large adsorbed molecule, far too high.", "search_for_poses": "Poses of the whole molecule were proposed by the learned potential PET-MAD-S 1.6.0 and another learned potential, from 240 starts and by brief heating. DFT relaxed 6 of the lowest. The bound state is the lowest that stayed whole, of those and of the reactions' own starts, and a lower one may exist.", "search_for_reactions": "The sorts of reaction were chosen by rule, from the molecule's groups and the face's sites. Each was searched with the potential PET-MAD (PET-MAD-S 1.6, learned from r²SCAN without spin), with D3(BJ) added, from many docked starts at a few sites of each kind and from the lowest poses, by climbing from half-made bonds and by driving them. DFT followed the likeliest paths of the likeliest sorts, going by their tops and by how firmly their products are held. A product is its own path's, and a lower one may lie at another site. A saddle has a negative curvature in DFT, and was followed down on both sides. No barrier was searched for between the gas, the bound state and a path's own start. A lower path, or another reaction altogether, may exist.", "warnings": "The optimiser's points go through the program's interface for dynamics, which can warn of a trajectory's energy whenever the search jumps to an unrelated structure. A real change of electronic state at a given structure shows against its single point, and is then listed as a doubt.", "states": "All of these are r²SCAN+rVV10's, unless a key names another method. An atom's number is its place in the cell, and a bonded neighbour is any atom within about 1.3 times the sum of the covalent radii, which at a saddle can be a mere contact. Energies count from the surface before the step, with any arriving gas far away. An imaginary wavenumber is from DFT's curvature along a direction that the optimiser's model gave, so its size is a lower limit. Where a molecule has no bound empty level, its LUMO is a state of its box. A d band's centre is taken from 10 eV below the Fermi level to 5 eV above. The dipole is the whole cell's, and is positive where its positive end is on top. Lists of vibrations hold the other atoms still, and so can give a smaller imaginary one. Positions are those of the molecule and the atoms that hold it, with the vacuum along +z."}, "known_errors": ["This method's transition states missed our check against measurements: r²SCAN+rVV10 put 18 of 19, mostly of small molecules on silicon and metals, lower against the gas than experiments do, and was off by 0.38 eV on average (76% of their mean size, or 3.7 decades in a rate at 250 °C), and rev-vdW-DF2 by 0.30 eV (59%). A second check judged r²SCAN+rVV10's mean errors by pass marks that we fixed beforehand. Its measurements are mostly of small molecules, and its desorptions mostly of weakly bound ones, near 200 K. The 55 free-energy barriers to desorption from metals were 22% off, mostly too high, which passes, but is no better than guessing one value for all (rev-vdW-DF2 was 30% off, mostly too low, and misses). Without Au and Ag r²SCAN+rVV10's error is 32%, which would miss. The 31 on bare oxides and graphite were 18% off, which passes (rev-vdW-DF2 was 29% off, and misses). The 20 prefactors of desorption were 1.5 decades off, mostly too high, which only just passes, but is no better than guessing one value for all. The 16 free-energy barriers to a first reaction on metals were 26% off, mostly too low, which misses (rev-vdW-DF2 was 26% off, mostly too low, and misses). The 14 free-energy barriers to a layer's decomposition on metals were 51% off, mostly too high, which misses, and is no better than guessing one value for all (rev-vdW-DF2 was 50% off, and misses). The worst was four times too high, in a perfect layer that left its fragments no free site, and 3 more layers gave no value. The 10 chances that a precursor reacts at a collision were 4.2 decades off, too high in 8, which misses, and is no better than guessing one value for all (rev-vdW-DF2 was 4.0 decades off, too high in 8, and misses). About half of those references are our estimates from the dose that saturates a face, whereas the calculation is for its best site. The 12 chances that H₂ or CH₄ reacts at a collision with a metal were 1.6 decades off, too high in 12, which passes (rev-vdW-DF2 was 1.0 decades off, too high in 10, and passes). The 43 full layers' densities were 27% off, which misses. On metals the outcome was right for 42 of 43 molecules that react on heating, and 18 of 27 that leave whole, which misses. Another 5 of its slowest cases hadn't ended. No rate was checked for a precursor of Mo, Ru or Hf, on a native oxide, or for any precursor on a layer.", "In r²SCAN+rVV10, 39 bound states moved by 0.02 eV on average (1% of the binding), and by 0.2 eV at most. The tops of 34 fastest reactions moved by 0.11 eV (11% of the barrier): four were lower by 0.1 to 0.5 eV, and three were higher, the worst by 0.8 and 1.2 eV. Once a slower reaction's top fell by 0.5 eV, which made it the fastest. Both searches share their potentials and their rules for sites, so they can miss the same path.", "Outside the rates, energies are electronic ones, extrapolated to no smearing, with no zero-point, thermal or entropy terms and no spin–orbit coupling. They hold for this slab and coverage, and the slab's size wasn't varied for this case.", "The face is one ideal slab, without steps, defects or impurities other than any that its description names, and it carries one such molecule in each cell.", "These are calculated steps on ideal slabs, and no forecast of whether or where a film grows, even where the methods agree. A rule that we built on such steps called 22 of 50 published cases of selective deposition rightly (44%), where always saying “no selectivity” gets 25."], "binding": {"value": {"quantity": "adsorption energy, which is negative where it binds. With its sign turned it's the barrier to desorption, if none lies in the way of adsorption", "eV": {"r²SCAN+rVV10": -1.78, "optB88-vdW": -1.57, "rev-vdW-DF2": -1.46, "RPBE": 0.05}, "agreement": "The slab's 3 methods with dispersion agree on the sign, and span 0.32 eV, or 18% of r²SCAN+rVV10's value. RPBE, without dispersion, has the opposite sign to r²SCAN+rVV10."}, "relaxed_poses_above_the_lowest_in_r²SCAN+rVV10_eV": "0.00, 0.00, 0.00, 0.03, 0.04, 0.10. These are the relaxations' own energies, before any search for a lower magnetic state.", "held_by": "1 bond between its O and the face's Ru", "shortest_distances_Å": {"its O to the face's Ru": 2.14}, "states": {"the surface alone": {"bonded_neighbours_Å": {"Ru61": "9 Ru at 2.57 to 2.70"}, "bader_charges_e": {"Ru61": -0.06}, "work_function_eV": 5.15, "d_band_centres_from_the_fermi_level_eV": {"Ru61": -1.65}, "dipole_e_Å": 0.02}, "the free molecule": {"bonded_neighbours_Å": {"P69": "O70 1.47, O71 1.60, O72 1.60, C68 1.79", "O70": "P69 1.47"}, "bader_charges_e": {"P69": 3.63, "O70": -1.54}, "homo_lumo_gap_eV": {"r²SCAN+rVV10": 6.79}}, "the bound molecule": {"bonded_neighbours_Å": {"Ru61": "O70 2.14, 9 Ru at 2.60 to 2.74", "P69": "O70 1.50, O71 1.57, O72 1.58, C68 1.78", "O70": "P69 1.50, Ru61 2.14"}, "bader_charges_e": {"Ru61": 0.17, "P69": 3.63, "O70": -1.5, "sum over the atoms from the gas": -0.06}, "work_function_eV": 3.99, "dipole_e_Å": 0.67}}, "vibrations": {"method": "r²SCAN+rVV10, harmonic, with imaginary wavenumbers written as negative", "moving_atoms": "C4H11O3P", "zero_point_energy_less_the_reactants_eV": -0.04, "wavenumbers_per_cm": [3790, 3211, 3089, 3057, 3049, 3036, 3014, 2956, 2914, 2887, 2862, 1479, 1469, 1459, 1445, 1409, 1389, 1371, 1320, 1310, 1280, 1228, 1200, 1149, 1105, 1064, 1050, 1028, 1013, 1007, 937, 905, 900, 873, 772, 743, 687, 485, 474, 457, 415, 341, 289, 276, 254, 252, 218, 168, 154, 130, 111, 108, 91, 61, 39, 31, 20]}, "positions_Å": "Ru61 -1.36 0.78 12.34; C65 2.01 4.78 15.88; C66 2.07 3.27 15.79; C67 0.69 2.63 15.79; C68 0.75 1.10 15.77; P69 -0.87 0.37 15.59; O70 -1.67 0.92 14.46; O71 -0.75 -1.20 15.59; O72 -1.55 0.71 16.98; H73 1.41 5.19 15.05; H74 1.54 5.10 16.81; H75 3.00 5.23 15.81; H76 2.67 2.86 16.61; H77 2.60 2.97 14.86; H78 0.11 2.97 16.65; H79 0.14 2.99 14.90; H80 1.34 0.74 14.91; H81 1.22 0.70 16.67; H82 -0.82 -1.61 14.69; H83 -2.50 0.54 16.98"}, "reactions": [{"sort": "scission of its O–H bond", "equation": "BuPO₃H₂ → O₂P(OH)Bu* + H*, by O–H scission", "reacting_bonds": {"where_the_path's_search_began": "with the molecule's H brought to a Ru atom bonded to nine Ru, and its O to a Ru atom bonded to nine Ru", "bonds_to_break": ["O72–H83"], "pairs_that_the_search_drew_together": ["H83–Ru53", "O70–Ru54"]}, "outcome": "One saddle was found on the path.", "values": [{"quantity": "barrier, from the bound molecule to the highest saddle", "eV": {"r²SCAN+rVV10": 0.26, "optB88-vdW": 0.35, "rev-vdW-DF2": 0.29, "RPBE": 0.44}, "agreement": "The slab's 3 methods with dispersion span 0.09 eV, or 35% of r²SCAN+rVV10's value."}, {"quantity": "energy of the highest saddle, from the reactants apart", "eV": {"r²SCAN+rVV10": -1.52, "optB88-vdW": -1.22, "rev-vdW-DF2": -1.16, "RPBE": 0.49}, "agreement": "The slab's 3 methods with dispersion agree on the sign, and span 0.36 eV, or 24% of r²SCAN+rVV10's value. RPBE, without dispersion, has the opposite sign to r²SCAN+rVV10."}, {"quantity": "reaction energy with all the products on the surface, from the reactants apart", "eV": {"r²SCAN+rVV10": -2.9, "optB88-vdW": -2.52, "rev-vdW-DF2": -2.42, "RPBE": -0.7}, "agreement": "The slab's 3 methods with dispersion agree on the sign, and span 0.48 eV, or 17% of r²SCAN+rVV10's value. RPBE, without dispersion, has the same sign as r²SCAN+rVV10."}], "states": [{"state": "the path's start", "is": "a minimum", "energy_eV": -1.76, "lengths_Å": {"O72–H83": 0.99, "H83–Ru53": 2.54, "O70–Ru54": 2.1}, "bonded_neighbours_Å": {"Ru53": "9 Ru at 2.55 to 2.75", "Ru54": "O70 2.10, 9 Ru at 2.59 to 2.73", "O70": "P69 1.50, Ru54 2.10", "O72": "H83 0.99, P69 1.57", "H83": "O72 0.99"}, "bader_charges_e": {"Ru53": -0.08, "Ru54": 0.2, "O70": -1.49, "O72": -1.44, "H83": 0.57, "sum over the atoms from the gas": -0.06}, "work_function_eV": 4.16, "dipole_e_Å": 0.57}, {"state": "the saddle", "is": "a saddle", "energy_eV": -1.52, "lengths_Å": {"O72–H83": 1.25, "H83–Ru53": 2.06, "O70–Ru54": 2.11}, "imaginary_wavenumber_per_cm": 1199, "bonded_neighbours_Å": {"Ru53": "O72 2.34, 9 Ru at 2.57 to 2.78", "Ru54": "O70 2.11, 9 Ru at 2.58 to 2.77", "O70": "P69 1.51, Ru54 2.11", "O72": "H83 1.25, P69 1.57, Ru53 2.34", "H83": "O72 1.25"}, "bader_charges_e": {"Ru53": 0.1, "Ru54": 0.2, "O70": -1.47, "O72": -1.4, "H83": 0.25, "sum over the atoms from the gas": -0.36}, "work_function_eV": 4.14, "dipole_e_Å": 0.58}, {"state": "the path's end", "is": "a minimum", "energy_eV": -2.9, "lengths_Å": {"O72–H83": 3.4, "H83–Ru53": 3.31, "O70–Ru54": 2.08}, "bonded_neighbours_Å": {"Ru53": "O72 2.09, 9 Ru at 2.59 to 2.76", "Ru54": "O70 2.08, 9 Ru at 2.58 to 2.74", "O70": "P69 1.53, Ru54 2.08", "O72": "P69 1.53, Ru53 2.09", "H83": "Ru58 1.88, Ru62 1.90, Ru57 1.93"}, "bader_charges_e": {"Ru53": 0.22, "Ru54": 0.22, "O70": -1.45, "O72": -1.46, "H83": -0.32, "sum over the atoms from the gas": -0.94}, "work_function_eV": 4.35, "dipole_e_Å": 0.45, "other_bonds_since_the_reactants": "Ru53–O72, Ru57–H83, Ru58–H83 and Ru62–H83 formed"}], "vibrations_at_its_top": {"method": "r²SCAN+rVV10, harmonic, with imaginary wavenumbers written as negative", "moving_atoms": "C4H11O3P", "zero_point_energy_less_the_reactants_eV": -0.21, "wavenumbers_per_cm": [3435, 3089, 3076, 3058, 3042, 3034, 3013, 3007, 2970, 2852, 1484, 1476, 1468, 1443, 1435, 1389, 1380, 1334, 1318, 1294, 1230, 1208, 1105, 1098, 1068, 1060, 1025, 1002, 952, 916, 898, 876, 866, 783, 740, 711, 628, 528, 462, 452, 417, 365, 325, 284, 273, 265, 237, 157, 151, 121, 102, 88, 65, 60, 44, 19, -1201]}, "positions_Å": {"the saddle": "Ru53 4.03 0.76 12.31; Ru54 2.68 3.12 12.32; C65 0.29 -0.75 15.80; C66 1.63 -0.04 15.77; C67 1.66 1.17 16.69; C68 3.04 1.84 16.83; P69 3.69 2.42 15.26; O70 2.58 3.01 14.43; O71 4.78 3.49 15.68; O72 4.42 1.22 14.57; H73 0.07 -1.15 16.79; H74 -0.52 -0.06 15.52; H75 0.27 -1.58 15.09; H76 1.85 0.28 14.74; H77 2.44 -0.74 16.03; H78 0.94 1.91 16.34; H79 1.34 0.87 17.69; H80 2.98 2.72 17.48; H81 3.78 1.16 17.25; H82 5.18 3.95 14.91; H83 5.30 1.54 13.73", "the path's end": "Ru53 4.04 0.77 12.33; Ru54 2.69 3.13 12.32; Ru57 6.76 0.76 12.31; Ru58 5.42 3.15 12.29; Ru62 8.10 3.13 12.32; C65 -0.45 -0.42 15.72; C66 1.00 0.04 15.70; C67 1.23 1.29 16.55; C68 2.70 1.67 16.72; P69 3.53 2.06 15.18; O70 2.64 3.02 14.40; O71 4.85 2.78 15.70; O72 3.89 0.79 14.41; H73 -0.78 -0.65 16.73; H74 -1.11 0.36 15.32; H75 -0.59 -1.31 15.11; H76 1.30 0.24 14.66; H77 1.66 -0.77 16.03; H78 0.69 2.13 16.10; H79 0.80 1.13 17.54; H80 2.80 2.55 17.36; H81 3.27 0.86 17.20; H82 5.53 2.87 15.02; H83 6.73 2.36 13.39"}}, {"sort": "scission of one of its C–H bonds", "equation": "BuPO₃H₂ → C₄H₁₀O₃P* + H*, by C–H scission", "reacting_bonds": {"where_the_path's_search_began": "at a C bonded to one C, two H and one P, over one Ru atom", "bonds_to_break": ["C68–H80"], "pairs_that_the_search_drew_together": ["H80–Ru49", "C68–Ru49"]}, "outcome": "One saddle was found on the path. The product has a lower form, which a learned potential found and DFT relaxed, and the way to it wasn't calculated. The reaction energy is that form's.", "doubts": ["Some of these results are doubtful; see the notes after them."], "values": [{"quantity": "barrier, from the bound molecule to the highest saddle", "eV": {"r²SCAN+rVV10": 0.6, "optB88-vdW": 0.84, "rev-vdW-DF2": 0.69, "RPBE": 1.14}, "agreement": "The slab's 3 methods with dispersion span 0.24 eV, or 40% of r²SCAN+rVV10's value."}, {"quantity": "energy of the highest saddle, from the reactants apart", "eV": {"r²SCAN+rVV10": -1.18, "optB88-vdW": -0.73, "rev-vdW-DF2": -0.77, "RPBE": 1.19}, "agreement": "The slab's 3 methods with dispersion agree on the sign, and span 0.45 eV, or 38% of r²SCAN+rVV10's value. RPBE, without dispersion, has the opposite sign to r²SCAN+rVV10."}, {"quantity": "reaction energy with all the products on the surface, from the reactants apart", "eV": {"r²SCAN+rVV10": -2.25, "optB88-vdW": -1.71, "rev-vdW-DF2": -1.75, "RPBE": 0.33}, "agreement": "The slab's 3 methods with dispersion agree on the sign, and span 0.54 eV, or 24% of r²SCAN+rVV10's value. RPBE, without dispersion, has the opposite sign to r²SCAN+rVV10."}], "states": [{"state": "the saddle", "is": "a saddle", "energy_eV": -1.18, "lengths_Å": {"C68–H80": 1.41, "H80–Ru49": 1.68, "C68–Ru49": 2.4}, "imaginary_wavenumber_per_cm": 841, "bonded_neighbours_Å": {"Ru49": "H80 1.68, C68 2.40, 9 Ru at 2.67 to 2.74", "C68": "H81 1.10, H80 1.41, C67 1.54, P69 1.76, Ru49 2.40", "H80": "C68 1.41, Ru49 1.68"}, "bader_charges_e": {"Ru49": 0.0, "C68": -0.88, "H80": 0.01, "sum over the atoms from the gas": -0.23}, "work_function_eV": 3.6, "dipole_e_Å": 0.87, "other_bonds_since_the_reactants": "Ru61–O70 and Ru64–O71 formed"}, {"state": "the settled product", "bonded_neighbours_Å": {"Ru49": "C68 2.21, 9 Ru at 2.62 to 2.75", "C68": "H81 1.10, C67 1.54, P69 1.74, Ru49 2.21", "H80": "Ru58 1.88, Ru62 1.91, Ru57 1.91"}, "bader_charges_e": {"Ru49": 0.09, "C68": -0.98, "H80": -0.3}, "work_function_eV": 3.76, "dipole_e_Å": 0.78}], "notes_on_the_results": {"doubts": ["In the saddle the molecule comes within 3.0 Å of its periodic image, so the values are those of a crowded layer."]}}], "rates": {"about": "Rates are by transition-state theory, from each named method's energies on r²SCAN+rVV10's structures, with a value for each temperature. The spread is the range of the methods' logarithms. rev-vdW-DF2 and optB88-vdW are close kin, so their agreement shows little. Gases are ideal, with their translation, rigid rotation, symmetry number and spin. Calculated vibrations are r²SCAN+rVV10's harmonic ones, of the whole molecule and of the surface's light atoms that it engages. A small imaginary one counts as real, and any under 50 cm⁻¹ is raised to that. Estimated vibrations come from a rule of ours, which turns a gas's rigid motions into soft vibrations and is fitted to calculated ones, so their prefactors are only typical ones. On 919 calculated states, most of them outside that fit, it misses the free energy's thermal part by 12% on average (about 13-fold in a rate at 280 °C), and by far more with bulky ligands, so it's shifted to match a like calculated state where there is one. Every site is taken to cover 0.2 nm², to match the calculated one, to ignore its neighbours and to trap each molecule that strikes it while it's empty. Desorption follows from that by detailed balance. “At once” marks a constant over kT/h, about 10¹³ s⁻¹, where this theory fails and no spread is given. A reaction's rate is how fast an unreacted site is converted for good, if that were its only reaction. A product can fall back until its by-product leaves, or until a further step uses it up, which is assumed to take a second. Only the time that a site spends unreacted is counted, so a rate can exceed that step's. An H atom that splits off an arriving molecule on a metal is assumed not to return. The rate includes the wait for a molecule, so it can't exceed the collisions, and methods that all reach that limit may still differ on the barrier. Tunnelling, other conformers and a weakly bound molecule's free gliding are left out, so the spread isn't the whole error. These are single steps on an ideal face, and not rates of growth.", "celsius": [150, 250, 350, 450], "gas_pressure_Pa": 10, "log10_collisions_with_a_site_per_second": [4.3, 4.3, 4.3, 4.2], "the_whole_molecule": {"vibrations": "calculated", "entropy_of_adsorption_J_per_mol_K_at_250_C_and_1_bar": -208, "desorption": {"log10_prefactor_per_second_at_250_C": 18.9, "arrhenius_activation_energy_eV_at_250_C": {"r²SCAN+rVV10": 1.76, "rev-vdW-DF2": 1.44, "optB88-vdW": 1.55}, "log10_rate_constant_per_second": {"r²SCAN+rVV10": [-2.1, 2.0, 4.7, 6.6], "rev-vdW-DF2": [1.8, 5.1, 7.3, 8.9], "optB88-vdW": [0.4, 4.0, 6.4, 8.1], "spread": [3.9, 3.1, 2.6, 2.3]}}, "log10_share_of_sites_taken_if_it_did_not_react": {"r²SCAN+rVV10": [0.0, 0.0, -0.6, -2.4], "rev-vdW-DF2": [0.0, -0.9, -3.0, -4.6], "optB88-vdW": [0.0, -0.2, -2.1, -3.8], "spread": [0.0, 0.9, 2.4, 2.2]}}, "reactions": [{"equation": "BuPO₃H₂ → O₂P(OH)Bu* + H*, by O–H scission", "vibrations": "calculated", "over_its_transition_state_from_the_bound_molecule": {"log10_prefactor_per_second_at_250_C": 12.6, "arrhenius_activation_energy_eV_at_250_C": {"r²SCAN+rVV10": 0.11, "rev-vdW-DF2": 0.15, "optB88-vdW": 0.2}, "log10_rate_constant_per_second": {"r²SCAN+rVV10": [11.3, 11.5, 11.7, 11.8], "rev-vdW-DF2": [10.8, 11.2, 11.4, 11.6], "optB88-vdW": [10.2, 10.6, 11.0, 11.2], "spread": [1.1, 0.9, 0.7, 0.6]}}, "log10_reverse_rate_constant_per_second": {"r²SCAN+rVV10": [-2.6, 0.4, 2.5, 4.0], "rev-vdW-DF2": [-1.2, 1.6, 3.5, 4.8], "optB88-vdW": [-1.6, 1.2, 3.2, 4.6], "spread": [1.4, 1.2, 1.0, 0.8]}, "log10_chance_that_a_colliding_molecule_reacts_before_it_leaves": {"r²SCAN+rVV10": [0.0, 0.0, 0.0, 0.0], "rev-vdW-DF2": [0.0, 0.0, 0.0, 0.0], "optB88-vdW": [0.0, 0.0, 0.0, 0.0], "spread": [0.0, 0.0, 0.0, 0.0]}, "log10_rate_per_site_per_second_if_it_were_the_only_reaction": {"r²SCAN+rVV10": [4.3, 4.3, 4.3, 4.2], "rev-vdW-DF2": [4.3, 4.3, 4.3, 4.2], "optB88-vdW": [4.3, 4.3, 4.3, 4.2], "spread": [0.0, 0.0, 0.0, 0.0]}}, {"equation": "BuPO₃H₂ → C₄H₁₀O₃P* + H*, by C–H scission", "note": "By r²SCAN+rVV10 at 350 °C its H could return within a second, so its rate holds only if that H is carried off.", "vibrations": "calculated and estimated", "over_its_transition_state_from_the_bound_molecule": {"log10_prefactor_per_second_at_250_C": 12.6, "log10_rate_constant_per_second": {"r²SCAN+rVV10": [7.2, 8.2, 8.9, 9.5], "rev-vdW-DF2": [6.1, 7.3, 8.2, 8.8], "optB88-vdW": [4.3, 5.9, 7.0, 7.8], "spread": [2.9, 2.3, 1.9, 1.7]}}, "log10_rate_per_site_per_second_if_it_were_the_only_reaction": {"r²SCAN+rVV10": [4.3, 4.3, 4.3, 4.2], "rev-vdW-DF2": [4.3, 4.3, 4.2, 3.9], "optB88-vdW": [4.0, 4.3, 4.2, 3.7], "spread": [0.3, 0.0, 0.1, 0.5]}}]}, "run_times": ["placing of the adsorbate's starts, by geometry alone: 3 s on 4 vCPUs (AMD EPYC).", "relaxations with a learned potential, and not DFT, 2 runs (83 atoms): 3 to 28 s each on one shared H100.", "anneals by molecular dynamics, and relaxations with a learned potential, and not DFT, 3 runs (83 atoms): 30 to 73 s each on one shared H100.", "search for poses with the learned potential PET-MAD-S 1.6.0 and D3 (83 atoms): 1,219 s on 16 vCPUs (AMD EPYC).", "r²SCAN+rVV10 relaxation, with the learned potential PET-MAD choosing the steps, 9 runs (64 to 83 atoms): 83 to 267 s each on 16 vCPUs (AMD EPYC).", "r²SCAN+rVV10 single point, with a search for lower electronic states, 10 runs (64 to 83 atoms): 583 to 956 s each on 16 vCPUs (AMD EPYC).", "r²SCAN+rVV10 relaxation of a molecule in the DFT code, with the learned potential PET-MAD choosing the steps (19 atoms): 27 s on 8 vCPUs (AMD EPYC).", "r²SCAN+rVV10 single point of a molecule in the DFT code, with a search for lower electronic states (19 atoms): 38 s on 8 vCPUs (AMD EPYC).", "search for the step's paths with the learned potential PET-MAD and D3(BJ), 2 runs (83 atoms): 1,034 to 2,219 s each on 16 vCPUs (AMD EPYC).", "r²SCAN+rVV10 search for saddles and their ends in the DFT code, with the learned potential PET-MAD choosing the steps, 2 runs (83 atoms): 2,711 to 2,794 s each on 16 vCPUs (AMD EPYC).", "rev-vdW-DF2 single point of a molecule in the DFT code, with a search for lower electronic states (19 atoms): 21 s on 8 vCPUs (AMD EPYC).", "optB88-vdW single point of a molecule in the DFT code, with a search for lower electronic states (19 atoms): 32 s on 8 vCPUs (AMD EPYC).", "RPBE single point of a molecule in the DFT code, with a search for lower electronic states (19 atoms): 16 s on 8 vCPUs (AMD EPYC).", "rev-vdW-DF2 single point, with a search for lower electronic states, 3 runs (64 to 83 atoms): 311 to 349 s each on 16 vCPUs (AMD EPYC).", "optB88-vdW single point, with a search for lower electronic states, 3 runs (64 to 83 atoms): 317 to 643 s each on 16 vCPUs (AMD EPYC, Intel Xeon).", "RPBE single point, with a search for lower electronic states, 3 runs (64 to 83 atoms): 231 to 383 s each on 16 vCPUs (AMD EPYC).", "rev-vdW-DF2 single points on 3 structures in the DFT code, with a search for lower electronic states, 2 runs (83 atoms): 914 to 1,077 s each on 16 vCPUs (AMD EPYC).", "optB88-vdW single points on 3 structures in the DFT code, with a search for lower electronic states, 2 runs (83 atoms): 942 to 950 s each on 16 vCPUs (AMD EPYC).", "RPBE single points on 3 structures in the DFT code, with a search for lower electronic states, 2 runs (83 atoms): 878 to 1,013 s each on 16 vCPUs (AMD EPYC).", "r²SCAN+rVV10 force constants by finite differences in the DFT code, 6 runs (83 atoms): 1,814 to 2,659 s each on 16 vCPUs (AMD EPYC).", "r²SCAN+rVV10 force constants by finite differences in the DFT code (19 atoms): 606 s on 8 vCPUs (AMD EPYC)."]}